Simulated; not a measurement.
{"material": "amorphous Zr₄₃Hf₃₇Mg₂₀ oxynitride with 7% N", "family": "amorphous high-κ oxides", "design": {"base": "Zr", "second": "Mg", "second_percent": 20, "third": "Hf", "third_percent": 37, "fourth": null, "fourth_percent": 0, "nitrogen": 7}, "nominal_atomic_percent": {"Hf": 13.51, "Mg": 7.3, "N": 4.44, "O": 59.05, "Zr": 15.7}, "method": "One cell of this glass, which learned potentials quenched from the melt and DFT then relaxed. One cell's values scatter about the glass's. Springs kept the hot anions from pairing. So fast a quench leaves more disorder than a real glass has, and the composition may really crystallise or unmix. VASP then calculated the cells in r²SCAN+rVV10 at one k-point, without spin. A cell counts as relaxed if no force is over 0.15 eV/Å. A learned potential proposes how the ions follow a strain or a field, and directions in which it slides are pinned. That can leave one cell's modulus a fifth too high. The moduli are Voigt's averages, an upper bound. Neighbours are counted within 1.32 times the cation's usual distance to its three nearest anions, and their means are over the cations. The mean bond length averages each kind of bond's median. The formation energy is from the elements' crystals and molecules, whose runs had their own cutoff and k-meshes, with no correction. The electrons' responses are plain r²SCAN's. The spectrum is of independent electrons on a finer mesh, with the empty bands raised by HSE06's shift. Tauc's line is fitted where α is 30,000 to 200,000 per cm, and no gap is given where it ends well below the cells' lowest transitions. The index is at 633 nm, from ε∞ in a finite field, with that spectrum's dispersion.", "check_against_measurements": {"summary": "Against measurements on dense films and bulk glasses of oxides and oxynitrides, this method's mean error, and its root-mean-square error in a change, were: density 1% low and 5% (45 cases); Young's modulus 18% low and 21% (29 cases); index 1% high and 3% (34 cases); dielectric constant κ 3% low and 37% (76 cases); Tauc gap 13% low and 23% (31 cases, and 1 with no value). Over amorphous materials of all sorts, they were 1% high and 2% for 50 bond lengths, and 1% high and 13% for 53 coordination numbers. No formation energy or thermal conductivity was compared.", "properties": {"density": {"bar": "met", "least_change_taken_as_resolved": "12%"}, "Young's modulus": {"bar": "missed, with an error in a change of 21% (23% among films), against a bar of 11% and 64% for predicting no change", "least_change_taken_as_resolved": "26%"}, "refractive index": {"bar": "missed, with an error in a change of 4.1% among films, against a bar of 3.5% and 19% for predicting no change", "least_change_taken_as_resolved": "7%"}, "dielectric constant κ": {"bar": "missed, with an error in a change of 37% (45% among films), against a bar of 15% and 90% for predicting no change", "least_change_taken_as_resolved": "57%"}, "Tauc gap": {"bar": "missed, with an error in a change of 23%, against a bar of 9% and 39% for predicting no change", "least_change_taken_as_resolved": "26%"}, "mean bond length": {"bar": "missed, with an error in a change of 2.7% among films, against a bar of 2% and 22% for predicting no change", "least_change_taken_as_resolved": "4%"}, "mean coordination number": {"bar": "missed, with an error in a change of 13% (15% among films), against a bar of 10% and 69% for predicting no change", "least_change_taken_as_resolved": "17%"}}}, "known_limit": "In the comparison with measurements, five of nine films with much La or Zr had a calculated κ of 1.6 to 1.8 times the measured one, though two of LaLuO₃ had a third too little. So a rise in κ that comes from adding either may not be real.", "atoms_in_the_cell": {"Hf": 13, "Mg": 7, "N": 4, "O": 57, "Zr": 15}, "density_g_per_cm3": 6.544, "youngs_modulus_gpa": 141.729, "mean_coordination": 5.857, "mean_bond_length_angstrom": 2.102, "formation_energy_ev_per_atom": -3.423, "static_dielectric_constant": 17.331, "refractive_index": 2.095, "tauc_gap_ev": 4.694, "bulk_modulus_gpa": 127.303, "shear_modulus_gpa": 53.912, "electronic_dielectric_constant": 4.239, "hse06_gap_between_levels_at_gamma_ev": 4.827, "failures": [], "structure_from_the_learned_potential": {"cubic_cell_side_angstrom": 10.704, "positions_angstrom": {"Hf": [[1.877, 7.2, 0.964], [2.142, 3.654, 6.392], [7.462, 5.276, 8.36], [5.661, 0.823, 8.805], [3.218, 5.985, 3.558], [6.942, 8.803, 6.916], [3.886, 10.543, 1.202], [4.554, 6.415, 8.31], [9.752, 7.652, 5.914], [8.278, 1.265, 0.542], [1.394, 6.773, 8.598], [7.726, 2.382, 5.467], [10.302, 4.476, 0.369]], "Mg": [[5.546, 3.295, 10.573], [5.025, 3.408, 7.192], [5.331, 2.781, 3.022], [4.958, 5.767, 0.61], [3.729, 8.098, 5.791], [9.415, 7.458, 9.737], [10.085, 1.719, 3.012]], "N": [[2.315, 9.355, 1.764], [1.605, 2.349, 8.032], [5.936, 5.275, 7.023], [7.187, 10.045, 8.617]], "O": [[0.964, 4.76, 8.167], [4.365, 2.473, 9.049], [9.086, 3.34, 4.03], [9.001, 3.102, 1.114], [0.525, 10.487, 7.458], [10.318, 7.22, 7.75], [8.094, 7.493, 0.611], [3.683, 2.469, 5.84], [6.007, 1.432, 4.349], [5.185, 7.985, 7.22], [0.22, 6.313, 10.461], [2.361, 7.645, 4.315], [3.278, 10.006, 5.073], [3.76, 3.992, 0.411], [4.76, 6.679, 4.685], [8.925, 9.476, 6.556], [3.808, 4.059, 3.251], [7.666, 7.285, 8.691], [5.951, 4.983, 9.627], [9.532, 1.615, 9.401], [1.55, 5.474, 2.248], [9.594, 5.292, 2.1], [5.218, 7.418, 10.067], [7.247, 1.737, 2.24], [2.904, 5.968, 9.8], [7.423, 10.152, 1.014], [10.07, 0.534, 1.43], [2.825, 7.229, 7.35], [5.161, 9.97, 2.578], [8.201, 8.886, 3.472], [0.098, 8.146, 1.761], [6.084, 4.148, 1.578], [3.718, 6.773, 1.76], [1.234, 3.405, 0.137], [7.782, 7.167, 5.943], [3.783, 1.671, 1.989], [6.188, 9.872, 5.447], [0.179, 8.998, 4.976], [6.615, 3.874, 4.425], [8.348, 3.916, 6.928], [2.102, 0.414, 10.397], [0.195, 3.427, 5.874], [9.18, 4.466, 9.362], [1.917, 5.046, 4.933], [9.995, 6.443, 4.368], [3.499, 4.595, 7.63], [7.439, 6.083, 3.217], [5.024, 10.246, 10.283], [0.786, 3.05, 2.846], [0.798, 0.604, 4.072], [6.223, 1.801, 6.943], [1.604, 8.359, 9.962], [9.799, 9.418, 9.877], [4.051, 0.145, 7.609], [6.795, 1.93, 10.035], [8.673, 0.814, 4.396], [9.208, 1.486, 6.821]], "Zr": [[10.267, 0.166, 5.531], [2.542, 3.297, 1.897], [10.093, 3.187, 7.88], [7.822, 4.154, 2.543], [6.462, 5.824, 5.087], [6.716, 8.715, 10.298], [8.932, 7.386, 2.458], [1.825, 9.458, 3.777], [6.983, 10.5, 3.177], [2.175, 0.503, 8.387], [4.669, 0.643, 5.642], [0.122, 4.609, 3.991], [2.668, 3.787, 9.381], [9.245, 10.615, 8.389], [0.596, 9.926, 0.549]]}}, "structure_relaxed_by_dft": {"cubic_cell_side_angstrom": 10.699, "positions_angstrom": {"Hf": [[1.896, 7.201, 0.95], [2.143, 3.666, 6.381], [7.468, 5.271, 8.351], [5.675, 0.826, 8.795], [3.215, 5.996, 3.55], [6.933, 8.786, 6.909], [3.879, 10.538, 1.194], [4.549, 6.418, 8.315], [9.745, 7.655, 5.906], [8.279, 1.266, 0.55], [1.378, 6.765, 8.592], [7.72, 2.373, 5.471], [10.307, 4.48, 0.39]], "Mg": [[5.539, 3.294, 10.566], [5.014, 3.401, 7.188], [5.325, 2.786, 3.034], [4.978, 5.764, 0.621], [3.723, 8.081, 5.793], [9.402, 7.446, 9.728], [10.093, 1.703, 3.036]], "N": [[2.312, 9.328, 1.756], [1.603, 2.337, 8.025], [5.929, 5.279, 7.021], [7.185, 10.037, 8.608]], "O": [[0.974, 4.752, 8.137], [4.359, 2.465, 9.047], [9.08, 3.328, 4.033], [8.959, 3.131, 1.062], [0.534, 10.468, 7.467], [10.303, 7.222, 7.743], [8.099, 7.486, 0.615], [3.68, 2.469, 5.835], [6.01, 1.435, 4.355], [5.166, 7.996, 7.225], [0.223, 6.308, 10.448], [2.354, 7.639, 4.319], [3.272, 9.991, 5.085], [3.761, 3.995, 0.412], [4.757, 6.671, 4.684], [8.918, 9.467, 6.56], [3.815, 4.071, 3.248], [7.65, 7.289, 8.677], [5.94, 4.983, 9.607], [9.524, 1.608, 9.409], [1.561, 5.482, 2.23], [9.593, 5.289, 2.107], [5.222, 7.419, 10.078], [7.274, 1.747, 2.265], [2.892, 5.971, 9.796], [7.417, 10.155, 1.031], [10.071, 0.551, 1.435], [2.811, 7.202, 7.337], [5.146, 9.975, 2.581], [8.213, 8.886, 3.48], [0.1, 8.146, 1.756], [6.077, 4.139, 1.578], [3.733, 6.778, 1.753], [1.237, 3.413, 0.128], [7.786, 7.155, 5.938], [3.779, 1.67, 1.987], [6.19, 9.865, 5.436], [0.168, 9.003, 4.955], [6.615, 3.863, 4.425], [8.337, 3.91, 6.919], [2.11, 0.408, 10.406], [0.186, 3.443, 5.876], [9.192, 4.49, 9.35], [1.921, 5.03, 4.903], [9.999, 6.439, 4.369], [3.501, 4.587, 7.629], [7.429, 6.079, 3.206], [5.032, 10.247, 10.279], [0.751, 3.068, 2.793], [0.82, 0.63, 4.087], [6.225, 1.803, 6.944], [1.584, 8.363, 9.943], [9.76, 9.411, 9.892], [4.069, 0.14, 7.608], [6.788, 1.927, 10.047], [8.676, 0.806, 4.405], [9.201, 1.486, 6.829]], "Zr": [[10.268, 0.166, 5.538], [2.543, 3.306, 1.898], [10.093, 3.192, 7.88], [7.821, 4.139, 2.537], [6.461, 5.816, 5.078], [6.718, 8.726, 10.303], [8.936, 7.378, 2.462], [1.821, 9.452, 3.779], [6.979, 10.494, 3.197], [2.19, 0.484, 8.389], [4.663, 0.636, 5.64], [0.106, 4.602, 3.992], [2.671, 3.78, 9.379], [9.242, 10.607, 8.382], [0.583, 9.913, 0.55]]}}, "run_times": ["melt and quench on the learned potential PET-MAD-S 1.6 (with VASP's single points, to correct its pressure), 6 runs (96 to 101 atoms): 6,429 to 9,370 s each on 4 vCPUs (AMD EPYC).", "r²SCAN+rVV10 relaxation in VASP, 6 runs (96 to 101 atoms): 229 to 1,396 s each on 16 vCPUs (AMD EPYC, Intel Xeon).", "r²SCAN response to a field in VASP, 4 runs (96 atoms): 1,296 to 2,192 s each on 16 vCPUs (AMD EPYC).", "r²SCAN+rVV10 force constants in VASP, 4 runs (96 atoms): 437 to 916 s each on 16 vCPUs (AMD EPYC, Intel Xeon).", "r²SCAN+rVV10 elastic constants in VASP, 5 runs (96 to 101 atoms): 882 to 1,302 s each on 16 vCPUs (AMD EPYC, Intel Xeon).", "HSE06 levels in VASP, 4 runs (96 atoms): 218 to 274 s each on 16 vCPUs (AMD EPYC, Intel Xeon).", "r²SCAN optical spectrum in VASP, 4 runs (96 atoms): 549 to 720 s each on 16 vCPUs (AMD EPYC, Intel Xeon).", "r²SCAN+rVV10 elastic constants in VASP, with no result: 809 s on 16 vCPUs (Intel Xeon)."]}